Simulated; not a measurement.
{"material": "amorphous B₀.₆Hf₀.₄O₁.₀₃N₀.₄₄ on 4H-SiC", "family": "amorphous insulators on GaN and silicon carbide", "design": {"channel": "4H-SiC", "host": "B", "guest": "Hf", "share": 0.4, "nitrogen": 0.3}, "what": "one periodic stack of amorphous B₀.₆Hf₀.₄O₁.₀₃N₀.₄₄ and 4H-SiC(0001), with two interfaces", "formula": "Hf18B27C120H24N23O54Si120", "method": "Quenched from the melt with the learned potential PET-MAD, and partly relaxed in r²SCAN with the channel's inner planes held. The barriers use this stack's line-up, HSE06 edges for the channel, and dielectric-dependent PBE0 edges for the vibrating glass. The channel is two mirrored halves, whose backs are capped with hydrogen and face each other across a gap.", "check_against_measurements": {"summary": "Barriers for holes were compared with 18 photoemission values from three groups, mostly of simple oxides on GaN. A change of insulator within one group's values was 0.63 eV off, against 1.03 eV for predicting no change, but among the metal oxides alone it was hardly better than predicting no change. Barriers for electrons failed the same check (1.6 eV off, no better than no change), and oxynitrides, the interface's own dipole and the other properties are unchecked.", "properties": {"barrier for holes": {"bar": "missed, with an error in a change of 0.63 eV, where 0.5 was allowed and predicting no change gives 1.03", "least_change_taken_as_resolved": "0.65 eV"}}, "failed": {"barrier for electrons": "an error in a change of 1.63 eV, against a bar of 0.50 and 1.60 for predicting no change"}}, "known_limit": "Against 12 measured cases on GaN and SiC, ten of this method's conduction edges were within about 0.8 eV, as often high as low. MgO's was about 3 eV too low, and that of an oxide of Al and Ti 1.5 eV too high. So a change in the barrier for electrons between insulators was no better than predicting none.", "caveats": ["By our own rule, a cell is partly crystallised if its cations' strongest Bragg peak is over half a perfect crystal's. Glassy ones have 0.15 to 0.4 of it, and some lie between.", "The hybrid's gaps of these glasses can miss those of real films by about 2 eV either way. Silica's is 9.9 eV against a measured 8.9 (Afanas'ev and Stesmans, 2000), and MgO's barriers on GaN are 2.3 eV for holes and 0.1 for electrons, against a measured 1.2 and 2.8 (Supardan and colleagues, 2019)."], "quench_ps": 13.8, "partly_crystallised": false, "strongest_bragg_peak_of_the_cations": 0.174, "barriers_ev": {"electrons": 0.921, "holes": 1.632}, "r2scan_gap_at_one_k_point_ev": 2.774, "largest_force_left_ev_angstrom": 0.03, "structure_from_learned_potential": {"lattice_angstrom": [[9.228, 5.328, 0.0], [-9.228, 5.328, 0.0], [0.0, 0.0, 45.571]], "sites_fractional": [["Si", 0.9948, 0.5019, 0.5991], ["Si", 0.171, 0.835, 0.6002], ["Si", 0.9967, 0.0005, 0.6034], ["Si", 0.1684, 0.3376, 0.6027], ["Si", 0.3307, 0.6693, 0.6017], ["Si", 0.3385, 0.1708, 0.6019], ["Si", 0.5004, 0.5058, 0.6023], ["Si", 0.6641, 0.8331, 0.601], ["Si", 0.5015, 0.9995, 0.6017], ["Si", 0.6607, 0.3333, 0.6006], ["Si", 0.8352, 0.67, 0.602], ["Si", 0.8336, 0.1643, 0.6003], ["C", 0.1639, 0.6659, 0.5866], ["C", 0.3363, 0.0036, 0.5878], ["C", 0.1672, 0.1681, 0.5899], ["C", 0.3328, 0.503, 0.588], ["C", 0.4981, 0.8331, 0.5872], ["C", 0.4984, 0.3375, 0.5872], ["C", 0.6688, 0.669, 0.588], ["C", 0.8326, 0.9988, 0.5869], ["C", 0.6672, 0.1681, 0.5877], ["C", 0.8286, 0.5006, 0.5869], ["C", 0.0025, 0.8369, 0.5888], ["C", 0.0006, 0.3355, 0.5882], ["Si", 0.1663, 0.6663, 0.5456], ["Si", 0.3341, 0.0009, 0.5462], ["Si", 0.1668, 0.1669, 0.5471], ["Si", 0.3333, 0.5005, 0.5465], ["Si", 0.4996, 0.8331, 0.5461], ["Si", 0.4995, 0.3342, 0.5461], ["Si", 0.6671, 0.6669, 0.5464], ["Si", 0.8331, 0.9994, 0.546], ["Si", 0.6666, 0.1666, 0.5462], ["Si", 0.832, 0.5001, 0.5458], ["Si", 0.0001, 0.8343, 0.5467], ["Si", 0.0005, 0.3338, 0.5462], ["C", 0.1667, 0.5, 0.5324], ["C", 0.3333, 0.8333, 0.5324], ["C", 0.1667, 1.0, 0.5324], ["C", 0.3333, 0.3333, 0.5324], ["C", 0.5, 0.6667, 0.5324], ["C", 0.5, 0.1667, 0.5324], ["C", 0.6667, 0.5, 0.5324], ["C", 0.8333, 0.8333, 0.5324], ["C", 0.6667, 1.0, 0.5324], ["C", 0.8333, 0.3333, 0.5324], ["C", 0.0, 0.6667, 0.5324], ["C", 0.0, 0.1667, 0.5324], ["Si", 0.1667, 0.5, 0.4908], ["Si", 0.3333, 0.8333, 0.4908], ["Si", 0.1667, 1.0, 0.4908], ["Si", 0.3333, 0.3333, 0.4908], ["Si", 0.5, 0.6667, 0.4908], ["Si", 0.5, 0.1667, 0.4908], ["Si", 0.6667, 0.5, 0.4908], ["Si", 0.8333, 0.8333, 0.4908], ["Si", 0.6667, 1.0, 0.4908], ["Si", 0.8333, 0.3333, 0.4908], ["Si", 0.0, 0.6667, 0.4908], ["Si", 0.0, 0.1667, 0.4908], ["C", 0.1667, 0.6667, 0.477], ["C", 0.3333, 0.0, 0.477], ["C", 0.1667, 0.1667, 0.477], ["C", 0.3333, 0.5, 0.477], ["C", 0.5, 0.8333, 0.477], ["C", 0.5, 0.3333, 0.477], ["C", 0.6667, 0.6667, 0.477], ["C", 0.8333, 0.0, 0.477], ["C", 0.6667, 0.1667, 0.477], ["C", 0.8333, 0.5, 0.477], ["C", 0.0, 0.8333, 0.477], ["C", 0.0, 0.3333, 0.477], ["Si", 0.1667, 0.6667, 0.4356], ["Si", 0.3333, 0.0, 0.4356], ["Si", 0.1667, 0.1667, 0.4356], ["Si", 0.3333, 0.5, 0.4356], ["Si", 0.5, 0.8333, 0.4356], ["Si", 0.5, 0.3333, 0.4356], ["Si", 0.6667, 0.6667, 0.4356], ["Si", 0.8333, 0.0, 0.4356], ["Si", 0.6667, 0.1667, 0.4356], ["Si", 0.8333, 0.5, 0.4356], ["Si", 0.0, 0.8333, 0.4356], ["Si", 0.0, 0.3333, 0.4356], ["C", 1.0, 0.5, 0.4219], ["C", 0.1667, 0.8333, 0.4219], ["C", 0.0, 0.0, 0.4219], ["C", 0.1667, 0.3333, 0.4219], ["C", 0.3333, 0.6667, 0.4219], ["C", 0.3333, 0.1667, 0.4219], ["C", 0.5, 0.5, 0.4219], ["C", 0.6667, 0.8333, 0.4219], ["C", 0.5, 1.0, 0.4219], ["C", 0.6667, 0.3333, 0.4219], ["C", 0.8333, 0.6667, 0.4219], ["C", 0.8333, 0.1667, 0.4219], ["Si", 1.0, 0.5, 0.3803], ["Si", 0.1667, 0.8333, 0.3803], ["Si", 0.0, 0.0, 0.3803], ["Si", 0.1667, 0.3333, 0.3803], ["Si", 0.3333, 0.6667, 0.3803], ["Si", 0.3333, 0.1667, 0.3803], ["Si", 0.5, 0.5, 0.3803], ["Si", 0.6667, 0.8333, 0.3803], ["Si", 0.5, 1.0, 0.3803], ["Si", 0.6667, 0.3333, 0.3803], ["Si", 0.8333, 0.6667, 0.3803], ["Si", 0.8333, 0.1667, 0.3803], ["C", 0.1667, 0.6667, 0.3665], ["C", 0.3333, 0.0, 0.3665], ["C", 0.1667, 0.1667, 0.3665], ["C", 0.3333, 0.5, 0.3665], ["C", 0.5, 0.8333, 0.3665], ["C", 0.5, 0.3333, 0.3665], ["C", 0.6667, 0.6667, 0.3665], ["C", 0.8333, 0.0, 0.3665], ["C", 0.6667, 0.1667, 0.3665], ["C", 0.8333, 0.5, 0.3665], ["C", 0.0, 0.8333, 0.3665], ["C", 0.0, 0.3333, 0.3665], ["H", 0.1667, 0.6667, 0.343], ["H", 0.3333, 0.0, 0.343], ["H", 0.1667, 0.1667, 0.343], ["H", 0.3333, 0.5, 0.343], ["H", 0.5, 0.8333, 0.343], ["H", 0.5, 0.3333, 0.343], ["H", 0.6667, 0.6667, 0.343], ["H", 0.8333, 0.0, 0.343], ["H", 0.6667, 0.1667, 0.343], ["H", 0.8333, 0.5, 0.343], ["H", 0.0, 0.8333, 0.343], ["H", 0.0, 0.3333, 0.343], ["Si", 0.989, 0.4957, 0.0002], ["Si", 0.1591, 0.833, 0.0007], ["Si", 0.9993, 0.0039, 0.0002], ["Si", 0.1622, 0.3399, 0.9999], ["Si", 0.333, 0.6733, 0.0001], ["Si", 0.3371, 0.1652, 0.9999], ["Si", 0.5011, 0.5018, 0.0001], ["Si", 0.6624, 0.8367, 0.0014], ["Si", 0.4913, 0.9968, 0.0004], ["Si", 0.6662, 0.3461, 0.0], ["Si", 0.8323, 0.6754, 0.0003], ["Si", 0.8317, 0.1655, 0.9988], ["C", 0.161, 0.6646, 0.0127], ["C", 0.3279, 0.9981, 0.0149], ["C", 0.1695, 0.1723, 0.0115], ["C", 0.3335, 0.5043, 0.012], ["C", 0.4974, 0.8363, 0.0148], ["C", 0.4974, 0.3346, 0.0142], ["C", 0.6641, 0.6694, 0.0142], ["C", 0.8318, 0.0024, 0.0142], ["C", 0.6634, 0.1702, 0.0109], ["C", 0.8324, 0.5078, 0.0143], ["C", 0.9977, 0.8377, 0.0147], ["C", 0.9947, 0.3322, 0.015], ["Si", 0.1654, 0.6659, 0.0549], ["Si", 0.3323, 0.9996, 0.0557], ["Si", 0.1673, 0.1678, 0.0546], ["Si", 0.3334, 0.5009, 0.0547], ["Si", 0.4995, 0.834, 0.0557], ["Si", 0.4997, 0.3334, 0.0554], ["Si", 0.6664, 0.667, 0.0554], ["Si", 0.8333, 0.0008, 0.0553], ["Si", 0.6665, 0.1675, 0.0543], ["Si", 0.8335, 0.5016, 0.0555], ["Si", 0.9995, 0.8339, 0.0556], ["Si", 0.9987, 0.3327, 0.0556], ["C", 0.1667, 0.5, 0.0689], ["C", 0.3333, 0.8333, 0.0689], ["C", 0.1667, 1.0, 0.0689], ["C", 0.3333, 0.3333, 0.0689], ["C", 0.5, 0.6667, 0.0689], ["C", 0.5, 0.1667, 0.0689], ["C", 0.6667, 0.5, 0.0689], ["C", 0.8333, 0.8333, 0.0689], ["C", 0.6667, 1.0, 0.0689], ["C", 0.8333, 0.3333, 0.0689], ["C", 0.0, 0.6667, 0.0689], ["C", 0.0, 0.1667, 0.0689], ["Si", 0.1667, 0.5, 0.1105], ["Si", 0.3333, 0.8333, 0.1105], ["Si", 0.1667, 1.0, 0.1105], ["Si", 0.3333, 0.3333, 0.1105], ["Si", 0.5, 0.6667, 0.1105], ["Si", 0.5, 0.1667, 0.1105], ["Si", 0.6667, 0.5, 0.1105], ["Si", 0.8333, 0.8333, 0.1105], ["Si", 0.6667, 1.0, 0.1105], ["Si", 0.8333, 0.3333, 0.1105], ["Si", 0.0, 0.6667, 0.1105], ["Si", 0.0, 0.1667, 0.1105], ["C", 0.1667, 0.6667, 0.1243], ["C", 0.3333, 0.0, 0.1243], ["C", 0.1667, 0.1667, 0.1243], ["C", 0.3333, 0.5, 0.1243], ["C", 0.5, 0.8333, 0.1243], ["C", 0.5, 0.3333, 0.1243], ["C", 0.6667, 0.6667, 0.1243], ["C", 0.8333, 0.0, 0.1243], ["C", 0.6667, 0.1667, 0.1243], ["C", 0.8333, 0.5, 0.1243], ["C", 0.0, 0.8333, 0.1243], ["C", 0.0, 0.3333, 0.1243], ["Si", 0.1667, 0.6667, 0.1658], ["Si", 0.3333, 0.0, 0.1658], ["Si", 0.1667, 0.1667, 0.1658], ["Si", 0.3333, 0.5, 0.1658], ["Si", 0.5, 0.8333, 0.1658], ["Si", 0.5, 0.3333, 0.1658], ["Si", 0.6667, 0.6667, 0.1658], ["Si", 0.8333, 0.0, 0.1658], ["Si", 0.6667, 0.1667, 0.1658], ["Si", 0.8333, 0.5, 0.1658], ["Si", 0.0, 0.8333, 0.1658], ["Si", 0.0, 0.3333, 0.1658], ["C", 1.0, 0.5, 0.1794], ["C", 0.1667, 0.8333, 0.1794], ["C", 0.0, 0.0, 0.1794], ["C", 0.1667, 0.3333, 0.1794], ["C", 0.3333, 0.6667, 0.1794], ["C", 0.3333, 0.1667, 0.1794], ["C", 0.5, 0.5, 0.1794], ["C", 0.6667, 0.8333, 0.1794], ["C", 0.5, 1.0, 0.1794], ["C", 0.6667, 0.3333, 0.1794], ["C", 0.8333, 0.6667, 0.1794], ["C", 0.8333, 0.1667, 0.1794], ["Si", 1.0, 0.5, 0.221], ["Si", 0.1667, 0.8333, 0.221], ["Si", 0.0, 0.0, 0.221], ["Si", 0.1667, 0.3333, 0.221], ["Si", 0.3333, 0.6667, 0.221], ["Si", 0.3333, 0.1667, 0.221], ["Si", 0.5, 0.5, 0.221], ["Si", 0.6667, 0.8333, 0.221], ["Si", 0.5, 1.0, 0.221], ["Si", 0.6667, 0.3333, 0.221], ["Si", 0.8333, 0.6667, 0.221], ["Si", 0.8333, 0.1667, 0.221], ["C", 0.1667, 0.6667, 0.2348], ["C", 0.3333, 0.0, 0.2348], ["C", 0.1667, 0.1667, 0.2348], ["C", 0.3333, 0.5, 0.2348], ["C", 0.5, 0.8333, 0.2348], ["C", 0.5, 0.3333, 0.2348], ["C", 0.6667, 0.6667, 0.2348], ["C", 0.8333, 0.0, 0.2348], ["C", 0.6667, 0.1667, 0.2348], ["C", 0.8333, 0.5, 0.2348], ["C", 0.0, 0.8333, 0.2348], ["C", 0.0, 0.3333, 0.2348], ["H", 0.1667, 0.6667, 0.2583], ["H", 0.3333, 0.0, 0.2583], ["H", 0.1667, 0.1667, 0.2583], ["H", 0.3333, 0.5, 0.2583], ["H", 0.5, 0.8333, 0.2583], ["H", 0.5, 0.3333, 0.2583], ["H", 0.6667, 0.6667, 0.2583], ["H", 0.8333, 0.0, 0.2583], ["H", 0.6667, 0.1667, 0.2583], ["H", 0.8333, 0.5, 0.2583], ["H", 0.0, 0.8333, 0.2583], ["H", 0.0, 0.3333, 0.2583], ["N", 0.1053, 0.1408, 0.8811], ["Hf", 0.3851, 0.7689, 0.7363], ["B", 0.398, 0.4088, 0.8649], ["B", 0.5651, 0.9908, 0.7927], ["O", 0.3046, 0.8082, 0.9227], ["O", 0.4936, 0.8296, 0.6998], ["O", 0.9809, 0.5997, 0.9086], ["O", 0.8307, 0.1542, 0.8615], ["Hf", 0.9513, 0.4407, 0.7889], ["B", 0.2469, 0.199, 0.882], ["O", 0.1423, 0.3303, 0.7352], ["O", 0.3098, 0.7718, 0.8502], ["O", 0.7633, 0.1223, 0.7409], ["O", 0.9722, 0.4775, 0.7475], ["O", 0.1443, 0.8295, 0.9651], ["Hf", 0.0015, 0.9184, 0.866], ["N", 0.9459, 0.4413, 0.9629], ["O", 0.4097, 0.2831, 0.7333], ["Hf", 0.8646, 0.983, 0.7952], ["O", 0.7056, 0.0315, 0.804], ["B", 0.8007, 0.1765, 0.9321], ["N", 0.6117, 0.4753, 0.9168], ["B", 0.1107, 0.8295, 0.7322], ["O", 0.9471, 0.8495, 0.9085], ["O", 0.6623, 0.8443, 0.9657], ["O", 0.4349, 0.4453, 0.6948], ["Hf", 0.3234, 0.5066, 0.6629], ["O", 0.647, 0.1439, 0.6854], ["O", 0.9914, 0.0384, 0.8307], ["O", 0.9645, 0.5012, 0.6363], ["O", 0.1894, 0.9103, 0.8844], ["O", 0.0049, 0.7685, 0.7115], ["O", 0.9585, 0.3406, 0.6949], ["Hf", 0.8138, 0.305, 0.663], ["O", 0.5091, 0.9947, 0.6374], ["Hf", 0.0726, 0.2755, 0.8469], ["N", 0.312, 0.6724, 0.6397], ["B", 0.9832, 0.6801, 0.8189], ["B", 0.8979, 0.5721, 0.6519], ["O", 0.7962, 0.0688, 0.9128], ["B", 0.8007, 0.3817, 0.9492], ["O", 0.5122, 0.2618, 0.7773], ["B", 0.5641, 0.1863, 0.7012], ["N", 0.8413, 0.1542, 0.6382], ["O", 0.5385, 0.1111, 0.868], ["O", 0.1288, 0.942, 0.7499], ["B", 0.4358, 0.3252, 0.7047], ["N", 0.8406, 0.0257, 0.6831], ["B", 0.8037, 0.0568, 0.8828], ["N", 0.848, 0.5097, 0.6807], ["N", 0.8686, 0.1808, 0.9607], ["O", 0.3436, 0.7026, 0.9643], ["B", 0.4865, 0.2304, 0.7483], ["O", 0.3227, 0.5733, 0.7528], ["O", 0.5179, 0.4964, 0.9642], ["B", 0.209, 0.6968, 0.8328], ["B", 0.6385, 0.3755, 0.7889], ["B", 0.419, 0.0768, 0.949], ["N", 0.9568, 0.7207, 0.8467], ["B", 0.8968, 0.0687, 0.6527], ["O", 0.4359, 0.0933, 0.9191], ["B", 0.9917, 0.3321, 0.9604], ["O", 0.3684, 0.1814, 0.6382], ["O", 0.3674, 0.1539, 0.9641], ["N", 0.5253, 0.9453, 0.7625], ["O", 0.1745, 0.3507, 0.6391], ["N", 0.5039, 0.2648, 0.6856], ["B", 0.6202, 0.0772, 0.745], ["B", 0.6058, 0.4594, 0.9484], ["B", 0.4992, 0.2508, 0.6522], ["N", 0.4981, 0.5163, 0.6398], ["O", 0.7762, 0.9149, 0.8751], ["B", 0.6391, 0.819, 0.8884], ["O", 0.0504, 0.4321, 0.8648], ["Hf", 0.6816, 0.1784, 0.8333], ["O", 0.2903, 0.3956, 0.8468], ["O", 0.2377, 0.5411, 0.7049], ["N", 0.9737, 0.0006, 0.6411], ["Hf", 0.3904, 0.9219, 0.8842], ["O", 0.6464, 0.7194, 0.9076], ["N", 0.8461, 0.6614, 0.6403], ["O", 0.1875, 0.8233, 0.6356], ["O", 0.7368, 0.3718, 0.8643], ["O", 0.4965, 0.0283, 0.8128], ["N", 0.7772, 0.7804, 0.7921], ["Hf", 0.617, 0.9425, 0.6666], ["O", 0.7252, 0.7157, 0.6901], ["Hf", 0.9193, 0.8713, 0.6802], ["N", 0.6812, 0.3934, 0.9628], ["Hf", 0.0951, 0.7934, 0.9231], ["O", 0.6556, 0.8323, 0.6367], ["B", 0.2268, 0.735, 0.651], ["O", 0.6547, 0.5109, 0.7859], ["N", 0.7602, 0.2804, 0.9246], ["B", 0.0607, 0.0143, 0.7403], ["Hf", 0.9393, 0.5309, 0.8687], ["O", 0.5336, 0.8484, 0.8869], ["N", 0.7416, 0.3423, 0.8027], ["O", 0.0524, 0.0407, 0.7111], ["O", 0.9877, 0.0607, 0.7579], ["B", 0.3711, 0.8265, 0.9503], ["B", 0.7717, 0.6491, 0.7903], ["O", 0.9915, 0.9955, 0.9644], ["Hf", 0.032, 0.5661, 0.7072], ["N", 0.3917, 0.2809, 0.8788], ["B", 0.584, 0.5706, 0.8999], ["N", 0.4523, 0.9723, 0.9627], ["O", 0.1691, 0.7027, 0.6778], ["Hf", 0.6511, 0.5311, 0.6695], ["O", 0.1321, 0.361, 0.9647], ["N", 0.6416, 0.3239, 0.639], ["O", 0.9067, 0.6438, 0.7932], ["N", 0.0892, 0.6238, 0.8169], ["N", 0.5513, 0.1589, 0.732], ["O", 0.8338, 0.6996, 0.9641], ["B", 0.2356, 0.4724, 0.7319], ["O", 0.5093, 0.5437, 0.8738], ["Hf", 0.9476, 0.1731, 0.7195], ["Hf", 0.5896, 0.2835, 0.8976], ["Hf", 0.8226, 0.8541, 0.9424], ["O", 0.9915, 0.2945, 0.8078], ["O", 0.1935, 0.764, 0.7364]]}, "structure_after_r2scan": {"lattice_angstrom": [[9.228, 5.328, 0.0], [-9.228, 5.328, 0.0], [0.0, 0.0, 45.571]], "sites_fractional": [["Si", 0.9952, 0.4998, 0.599], ["Si", 0.1719, 0.8329, 0.6005], ["Si", 0.9984, 0.9991, 0.6031], ["Si", 0.1699, 0.3365, 0.6025], ["Si", 0.3325, 0.6681, 0.6012], ["Si", 0.3389, 0.1688, 0.6018], ["Si", 0.5017, 0.5043, 0.6023], ["Si", 0.6657, 0.8319, 0.6006], ["Si", 0.5027, 0.998, 0.6016], ["Si", 0.6612, 0.331, 0.6008], ["Si", 0.8368, 0.6685, 0.6021], ["Si", 0.835, 0.1621, 0.6002], ["C", 0.1645, 0.6643, 0.5866], ["C", 0.3367, 0.0017, 0.5879], ["C", 0.1684, 0.1672, 0.5898], ["C", 0.3342, 0.5017, 0.5878], ["C", 0.4996, 0.8323, 0.5869], ["C", 0.499, 0.3357, 0.5872], ["C", 0.6701, 0.6676, 0.5879], ["C", 0.8339, 0.9973, 0.5867], ["C", 0.6684, 0.1667, 0.5877], ["C", 0.8293, 0.499, 0.5869], ["C", 0.004, 0.8353, 0.5888], ["C", 0.0016, 0.3341, 0.5882], ["Si", 0.1663, 0.666, 0.5456], ["Si", 0.3341, 0.0005, 0.5463], ["Si", 0.1671, 0.1667, 0.547], ["Si", 0.3336, 0.5003, 0.5464], ["Si", 0.4998, 0.833, 0.546], ["Si", 0.4997, 0.334, 0.5461], ["Si", 0.6674, 0.6666, 0.5464], ["Si", 0.8333, 0.9991, 0.5459], ["Si", 0.6668, 0.1664, 0.5462], ["Si", 0.8318, 0.4997, 0.5458], ["Si", 0.0005, 0.8339, 0.5467], ["Si", 0.0007, 0.3336, 0.5462], ["C", 0.1667, 0.5, 0.5324], ["C", 0.3333, 0.8333, 0.5324], ["C", 0.1667, 1.0, 0.5324], ["C", 0.3333, 0.3333, 0.5324], ["C", 0.5, 0.6667, 0.5324], ["C", 0.5, 0.1667, 0.5324], ["C", 0.6667, 0.5, 0.5324], ["C", 0.8333, 0.8333, 0.5324], ["C", 0.6667, 1.0, 0.5324], ["C", 0.8333, 0.3333, 0.5324], ["C", 0.0, 0.6667, 0.5324], ["C", 0.0, 0.1667, 0.5324], ["Si", 0.1667, 0.5, 0.4908], ["Si", 0.3333, 0.8333, 0.4908], ["Si", 0.1667, 1.0, 0.4908], ["Si", 0.3333, 0.3333, 0.4908], ["Si", 0.5, 0.6667, 0.4908], ["Si", 0.5, 0.1667, 0.4908], ["Si", 0.6667, 0.5, 0.4908], ["Si", 0.8333, 0.8333, 0.4908], ["Si", 0.6667, 1.0, 0.4908], ["Si", 0.8333, 0.3333, 0.4908], ["Si", 0.0, 0.6667, 0.4908], ["Si", 0.0, 0.1667, 0.4908], ["C", 0.1667, 0.6667, 0.477], ["C", 0.3333, 0.0, 0.477], ["C", 0.1667, 0.1667, 0.477], ["C", 0.3333, 0.5, 0.477], ["C", 0.5, 0.8333, 0.477], ["C", 0.5, 0.3333, 0.477], ["C", 0.6667, 0.6667, 0.477], ["C", 0.8333, 0.0, 0.477], ["C", 0.6667, 0.1667, 0.477], ["C", 0.8333, 0.5, 0.477], ["C", 0.0, 0.8333, 0.477], ["C", 0.0, 0.3333, 0.477], ["Si", 0.1667, 0.6667, 0.4356], ["Si", 0.3333, 0.0, 0.4356], ["Si", 0.1667, 0.1667, 0.4356], ["Si", 0.3333, 0.5, 0.4356], ["Si", 0.5, 0.8333, 0.4356], ["Si", 0.5, 0.3333, 0.4356], ["Si", 0.6667, 0.6667, 0.4356], ["Si", 0.8333, 0.0, 0.4356], ["Si", 0.6667, 0.1667, 0.4356], ["Si", 0.8333, 0.5, 0.4356], ["Si", 0.0, 0.8333, 0.4356], ["Si", 0.0, 0.3333, 0.4356], ["C", 1.0, 0.5, 0.4219], ["C", 0.1667, 0.8333, 0.4219], ["C", 0.0, 0.0, 0.4219], ["C", 0.1667, 0.3333, 0.4219], ["C", 0.3333, 0.6667, 0.4219], ["C", 0.3333, 0.1667, 0.4219], ["C", 0.5, 0.5, 0.4219], ["C", 0.6667, 0.8333, 0.4219], ["C", 0.5, 1.0, 0.4219], ["C", 0.6667, 0.3333, 0.4219], ["C", 0.8333, 0.6667, 0.4219], ["C", 0.8333, 0.1667, 0.4219], ["Si", 1.0, 0.5, 0.3803], ["Si", 0.1667, 0.8333, 0.3803], ["Si", 0.0, 0.0, 0.3803], ["Si", 0.1667, 0.3333, 0.3803], ["Si", 0.3333, 0.6667, 0.3803], ["Si", 0.3333, 0.1667, 0.3803], ["Si", 0.5, 0.5, 0.3803], ["Si", 0.6667, 0.8333, 0.3803], ["Si", 0.5, 1.0, 0.3803], ["Si", 0.6667, 0.3333, 0.3803], ["Si", 0.8333, 0.6667, 0.3803], ["Si", 0.8333, 0.1667, 0.3803], ["C", 0.1667, 0.6667, 0.3665], ["C", 0.3333, 0.0, 0.3665], ["C", 0.1667, 0.1667, 0.3665], ["C", 0.3333, 0.5, 0.3665], ["C", 0.5, 0.8333, 0.3665], ["C", 0.5, 0.3333, 0.3665], ["C", 0.6667, 0.6667, 0.3665], ["C", 0.8333, 0.0, 0.3665], ["C", 0.6667, 0.1667, 0.3665], ["C", 0.8333, 0.5, 0.3665], ["C", 0.0, 0.8333, 0.3665], ["C", 0.0, 0.3333, 0.3665], ["H", 0.1667, 0.6667, 0.343], ["H", 0.3333, 0.0, 0.343], ["H", 0.1667, 0.1667, 0.343], ["H", 0.3333, 0.5, 0.343], ["H", 0.5, 0.8333, 0.343], ["H", 0.5, 0.3333, 0.343], ["H", 0.6667, 0.6667, 0.343], ["H", 0.8333, 0.0, 0.343], ["H", 0.6667, 0.1667, 0.343], ["H", 0.8333, 0.5, 0.343], ["H", 0.0, 0.8333, 0.343], ["H", 0.0, 0.3333, 0.343], ["Si", 0.9904, 0.493, 0.0001], ["Si", 0.1604, 0.8292, 0.0005], ["Si", 0.0001, 0.9999, 0.9999], ["Si", 0.1645, 0.3372, 0.9999], ["Si", 0.3344, 0.6692, 0.0004], ["Si", 0.3383, 0.1614, 0.9995], ["Si", 0.5024, 0.4977, 0.9997], ["Si", 0.6641, 0.8329, 0.0011], ["Si", 0.4928, 0.993, 0.0005], ["Si", 0.667, 0.341, 0.9999], ["Si", 0.8329, 0.6714, 0.0003], ["Si", 0.8342, 0.1616, 0.9988], ["C", 0.1626, 0.6618, 0.0129], ["C", 0.3288, 0.995, 0.0148], ["C", 0.1704, 0.169, 0.0112], ["C", 0.3354, 0.5011, 0.0122], ["C", 0.4993, 0.833, 0.0149], ["C", 0.4981, 0.3309, 0.0141], ["C", 0.6645, 0.6657, 0.014], ["C", 0.8329, 0.9986, 0.0142], ["C", 0.6651, 0.1667, 0.011], ["C", 0.8329, 0.5043, 0.0143], ["C", 0.999, 0.8344, 0.0145], ["C", 0.9968, 0.3299, 0.0151], ["Si", 0.1655, 0.6653, 0.0549], ["Si", 0.3322, 0.999, 0.0556], ["Si", 0.1675, 0.1671, 0.0544], ["Si", 0.3339, 0.5002, 0.0547], ["Si", 0.4999, 0.8334, 0.0557], ["Si", 0.4997, 0.3327, 0.0553], ["Si", 0.6663, 0.6664, 0.0553], ["Si", 0.8334, 0.0, 0.0553], ["Si", 0.6667, 0.1667, 0.0543], ["Si", 0.8337, 0.5012, 0.0554], ["Si", 0.9996, 0.8334, 0.0555], ["Si", 0.999, 0.3323, 0.0556], ["C", 0.1667, 0.5, 0.0689], ["C", 0.3333, 0.8333, 0.0689], ["C", 0.1667, 1.0, 0.0689], ["C", 0.3333, 0.3333, 0.0689], ["C", 0.5, 0.6667, 0.0689], ["C", 0.5, 0.1667, 0.0689], ["C", 0.6667, 0.5, 0.0689], ["C", 0.8333, 0.8333, 0.0689], ["C", 0.6667, 1.0, 0.0689], ["C", 0.8333, 0.3333, 0.0689], ["C", 0.0, 0.6667, 0.0689], ["C", 0.0, 0.1667, 0.0689], ["Si", 0.1667, 0.5, 0.1105], ["Si", 0.3333, 0.8333, 0.1105], ["Si", 0.1667, 1.0, 0.1105], ["Si", 0.3333, 0.3333, 0.1105], ["Si", 0.5, 0.6667, 0.1105], ["Si", 0.5, 0.1667, 0.1105], ["Si", 0.6667, 0.5, 0.1105], ["Si", 0.8333, 0.8333, 0.1105], ["Si", 0.6667, 1.0, 0.1105], ["Si", 0.8333, 0.3333, 0.1105], ["Si", 0.0, 0.6667, 0.1105], ["Si", 0.0, 0.1667, 0.1105], ["C", 0.1667, 0.6667, 0.1243], ["C", 0.3333, 0.0, 0.1243], ["C", 0.1667, 0.1667, 0.1243], ["C", 0.3333, 0.5, 0.1243], ["C", 0.5, 0.8333, 0.1243], ["C", 0.5, 0.3333, 0.1243], ["C", 0.6667, 0.6667, 0.1243], ["C", 0.8333, 0.0, 0.1243], ["C", 0.6667, 0.1667, 0.1243], ["C", 0.8333, 0.5, 0.1243], ["C", 0.0, 0.8333, 0.1243], ["C", 0.0, 0.3333, 0.1243], ["Si", 0.1667, 0.6667, 0.1658], ["Si", 0.3333, 0.0, 0.1658], ["Si", 0.1667, 0.1667, 0.1658], ["Si", 0.3333, 0.5, 0.1658], ["Si", 0.5, 0.8333, 0.1658], ["Si", 0.5, 0.3333, 0.1658], ["Si", 0.6667, 0.6667, 0.1658], ["Si", 0.8333, 0.0, 0.1658], ["Si", 0.6667, 0.1667, 0.1658], ["Si", 0.8333, 0.5, 0.1658], ["Si", 0.0, 0.8333, 0.1658], ["Si", 0.0, 0.3333, 0.1658], ["C", 1.0, 0.5, 0.1794], ["C", 0.1667, 0.8333, 0.1794], ["C", 0.0, 0.0, 0.1794], ["C", 0.1667, 0.3333, 0.1794], ["C", 0.3333, 0.6667, 0.1794], ["C", 0.3333, 0.1667, 0.1794], ["C", 0.5, 0.5, 0.1794], ["C", 0.6667, 0.8333, 0.1794], ["C", 0.5, 1.0, 0.1794], ["C", 0.6667, 0.3333, 0.1794], ["C", 0.8333, 0.6667, 0.1794], ["C", 0.8333, 0.1667, 0.1794], ["Si", 1.0, 0.5, 0.221], ["Si", 0.1667, 0.8333, 0.221], ["Si", 0.0, 0.0, 0.221], ["Si", 0.1667, 0.3333, 0.221], ["Si", 0.3333, 0.6667, 0.221], ["Si", 0.3333, 0.1667, 0.221], ["Si", 0.5, 0.5, 0.221], ["Si", 0.6667, 0.8333, 0.221], ["Si", 0.5, 1.0, 0.221], ["Si", 0.6667, 0.3333, 0.221], ["Si", 0.8333, 0.6667, 0.221], ["Si", 0.8333, 0.1667, 0.221], ["C", 0.1667, 0.6667, 0.2348], ["C", 0.3333, 0.0, 0.2348], ["C", 0.1667, 0.1667, 0.2348], ["C", 0.3333, 0.5, 0.2348], ["C", 0.5, 0.8333, 0.2348], ["C", 0.5, 0.3333, 0.2348], ["C", 0.6667, 0.6667, 0.2348], ["C", 0.8333, 0.0, 0.2348], ["C", 0.6667, 0.1667, 0.2348], ["C", 0.8333, 0.5, 0.2348], ["C", 0.0, 0.8333, 0.2348], ["C", 0.0, 0.3333, 0.2348], ["H", 0.1667, 0.6667, 0.2583], ["H", 0.3333, 0.0, 0.2583], ["H", 0.1667, 0.1667, 0.2583], ["H", 0.3333, 0.5, 0.2583], ["H", 0.5, 0.8333, 0.2583], ["H", 0.5, 0.3333, 0.2583], ["H", 0.6667, 0.6667, 0.2583], ["H", 0.8333, 0.0, 0.2583], ["H", 0.6667, 0.1667, 0.2583], ["H", 0.8333, 0.5, 0.2583], ["H", 0.0, 0.8333, 0.2583], ["H", 0.0, 0.3333, 0.2583], ["N", 0.1105, 0.1244, 0.8812], ["Hf", 0.3908, 0.7581, 0.7362], ["B", 0.4029, 0.3928, 0.8644], ["B", 0.5716, 0.9752, 0.7925], ["O", 0.3119, 0.8002, 0.9229], ["O", 0.4944, 0.8197, 0.6992], ["O", 0.9943, 0.5856, 0.9076], ["O", 0.8349, 0.1373, 0.8619], ["Hf", 0.958, 0.4248, 0.7888], ["B", 0.2527, 0.1834, 0.8822], ["O", 0.1444, 0.32, 0.7349], ["O", 0.3161, 0.7585, 0.8502], ["O", 0.7682, 0.1191, 0.7413], ["O", 0.9792, 0.4709, 0.7477], ["O", 0.1459, 0.821, 0.9648], ["Hf", 0.0068, 0.9018, 0.8664], ["N", 0.9471, 0.4371, 0.9629], ["O", 0.4192, 0.2801, 0.7341], ["Hf", 0.8747, 0.9707, 0.7947], ["O", 0.7099, 0.0111, 0.804], ["B", 0.8062, 0.168, 0.9326], ["N", 0.6131, 0.462, 0.9166], ["B", 0.1203, 0.8258, 0.7312], ["O", 0.9505, 0.8318, 0.9088], ["O", 0.6677, 0.84, 0.9654], ["O", 0.438, 0.4376, 0.695], ["Hf", 0.328, 0.5048, 0.6628], ["O", 0.6496, 0.1372, 0.6854], ["O", 0.9961, 0.0206, 0.8308], ["O", 0.9635, 0.4957, 0.636], ["O", 0.1939, 0.8961, 0.8842], ["O", 0.0116, 0.7642, 0.711], ["O", 0.9591, 0.3332, 0.6948], ["Hf", 0.8154, 0.3001, 0.663], ["O", 0.5106, 0.9918, 0.6372], ["Hf", 0.0789, 0.2567, 0.8467], ["N", 0.3161, 0.6691, 0.6392], ["B", 0.9891, 0.664, 0.8198], ["B", 0.9, 0.5695, 0.6522], ["O", 0.8004, 0.057, 0.9137], ["B", 0.8014, 0.3722, 0.9492], ["O", 0.5205, 0.2495, 0.7777], ["B", 0.5645, 0.1763, 0.7013], ["N", 0.8416, 0.1499, 0.6381], ["O", 0.5432, 0.0977, 0.8677], ["O", 0.1425, 0.942, 0.7481], ["B", 0.4399, 0.318, 0.7052], ["N", 0.8421, 0.0195, 0.6826], ["B", 0.8076, 0.0424, 0.8836], ["N", 0.8502, 0.5054, 0.6807], ["N", 0.8757, 0.1782, 0.9611], ["O", 0.347, 0.6954, 0.9646], ["B", 0.491, 0.2209, 0.7487], ["O", 0.3215, 0.5622, 0.7535], ["O", 0.5189, 0.488, 0.9639], ["B", 0.2121, 0.677, 0.8342], ["B", 0.6483, 0.3629, 0.7887], ["B", 0.4214, 0.069, 0.949], ["N", 0.9605, 0.7039, 0.8472], ["B", 0.8996, 0.0653, 0.6525], ["O", 0.4401, 0.0838, 0.919], ["B", 0.9962, 0.3306, 0.9607], ["O", 0.3681, 0.1779, 0.6382], ["O", 0.3702, 0.1476, 0.9638], ["N", 0.5315, 0.9351, 0.762], ["O", 0.1791, 0.3509, 0.6389], ["N", 0.5023, 0.2531, 0.6858], ["B", 0.6235, 0.0686, 0.7449], ["B", 0.6052, 0.4477, 0.9481], ["B", 0.4991, 0.2434, 0.6522], ["N", 0.5016, 0.515, 0.6399], ["O", 0.7817, 0.9007, 0.8764], ["B", 0.642, 0.8047, 0.8886], ["O", 0.056, 0.4102, 0.8654], ["Hf", 0.6883, 0.1625, 0.8334], ["O", 0.2953, 0.378, 0.846], ["O", 0.2428, 0.5328, 0.7053], ["N", 0.9767, 0.9977, 0.6407], ["Hf", 0.3952, 0.9105, 0.8843], ["O", 0.6448, 0.7036, 0.9077], ["N", 0.8482, 0.6595, 0.6405], ["O", 0.1886, 0.8175, 0.6358], ["O", 0.7426, 0.3567, 0.864], ["O", 0.5039, 0.0145, 0.8126], ["N", 0.7916, 0.7687, 0.7906], ["Hf", 0.6176, 0.9374, 0.6662], ["O", 0.7284, 0.7113, 0.6902], ["Hf", 0.9216, 0.8653, 0.6794], ["N", 0.6804, 0.3815, 0.9625], ["Hf", 0.0989, 0.7777, 0.9229], ["O", 0.6579, 0.83, 0.6363], ["B", 0.2286, 0.7277, 0.6506], ["O", 0.6684, 0.4995, 0.7847], ["N", 0.7657, 0.2713, 0.9247], ["B", 0.0692, 0.0099, 0.739], ["Hf", 0.9467, 0.5116, 0.8682], ["O", 0.5391, 0.8375, 0.8863], ["N", 0.7492, 0.3277, 0.8028], ["O", 0.0585, 0.0367, 0.7099], ["O", 0.9928, 0.0501, 0.7572], ["B", 0.3763, 0.8199, 0.9506], ["B", 0.7858, 0.6368, 0.7895], ["O", 0.9918, 0.9881, 0.9642], ["Hf", 0.0337, 0.5587, 0.7072], ["N", 0.3975, 0.2663, 0.8784], ["B", 0.5858, 0.5563, 0.8995], ["N", 0.4544, 0.9653, 0.9629], ["O", 0.1688, 0.6884, 0.6773], ["Hf", 0.6525, 0.5265, 0.6699], ["O", 0.1365, 0.361, 0.9649], ["N", 0.6416, 0.32, 0.6392], ["O", 0.9194, 0.6314, 0.7932], ["N", 0.0889, 0.5997, 0.8194], ["N", 0.5517, 0.1475, 0.732], ["O", 0.8329, 0.692, 0.9641], ["B", 0.2378, 0.4627, 0.7322], ["O", 0.515, 0.5287, 0.8729], ["Hf", 0.9489, 0.165, 0.719], ["Hf", 0.594, 0.2714, 0.8972], ["Hf", 0.826, 0.8469, 0.9419], ["O", 0.9946, 0.2755, 0.8076], ["O", 0.2015, 0.7587, 0.7353]]}, "definitions": "The barrier for holes is the channel's valence edge less the insulator's, and that for electrons is the insulator's conduction edge less the channel's. By our own rule, the glass's valence edge passes over one filled level for every 20 anions, which in oxides usually puts it 0.2 to 0.7 eV under the highest, and with nitrogen can put it further. Its conduction edge passes over up to as many empty levels that are spread over fewer than ten atoms.", "run_times": ["r²SCAN and HSE06 on the channel's crystal (8 atoms): 8 s on 16 vCPUs (Intel Xeon).", "melt, quench and vibrations of the glass with PET-MAD, 6 runs (124 atoms): 1,481 to 2,968 s each on 4 vCPUs (AMD EPYC, Intel Xeon).", "r²SCAN relaxation of the glass in the DFT code, 6 runs (124 atoms): 357 to 1,011 s each on 16 vCPUs (Intel Xeon).", "levels of the glass in the DFT code, once with HSE06 and twice with dielectric-dependent PBE0, 6 runs (124 atoms): 617 to 1,499 s each on 16 vCPUs (Intel Xeon).", "melt and quench of the insulator on the channel with PET-MAD, 10 runs (290 atoms): 651 to 3,764 s each on 16 vCPUs (AMD EPYC, Intel Xeon).", "r²SCAN relaxation of the stack in the DFT code, 10 runs (386 atoms): 271 to 754 s each on 16 vCPUs (Intel Xeon)."]}